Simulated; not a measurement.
{"formula": "ZnO", "space_group": "Pm-3n", "property": "effective masses", "method": {"name": "r²SCAN without spin–orbit coupling or phonons, as the bare bands' conductivity masses, averaged over each edge's carriers at 300 K", "program": "The DFT code and BoltzTraP2 26.3.1"}, "notes": ["The distance to the next band is the least at one k-point, among the states within 0.1 eV of the edge.", "The remaining notes are on the crystal's structure and ground state.", "The gap of an oxide of Zn, Cd, In or tetravalent Sn in r²SCAN is often half the real one."], "caution": "Some of these results are doubtful; see the notes after them.", "structure": {"cell": {"a": 5.58}, "sites": [["Zn", "6c", 0.25, 0, 0.5], ["O", "6d", 0.25, 0.5, 0]], "relaxed_in": "r²SCAN", "starting_structure": "a calculated one from the Open Quantum Materials Database"}, "values": {"electron_mass_mₑ": 0.27, "electron_density_of_states_mass_mₑ": 0.26, "effective_density_of_conduction_states_at_300_K_per_cm3": 3.3e+18, "conduction_bottom_at": "Γ", "distance_to_the_next_conduction_band_eV": 4.61, "hole_mass_mₑ": 1.7, "hole_density_of_states_mass_mₑ": 4.4, "effective_density_of_valence_states_at_300_K_per_cm3": 2.3e+20, "valence_top_at": "Γ", "distance_to_the_next_valence_band_eV": 0.0}, "measured": ["Measured on ZnO (phase not stated): electron mass 0.24 m_e (single crystal, bare mass, above LO phonon frequency, Faraday effect).", "Measured on ZnO (phase not stated): electron mass 0.27 m_e (4 K).", "Measured on ZnO (hexagonal (C6v), P63mc): electron mass 0.28 m_e (single crystal).", "Measured on ZnO (wurtzite, P63mc): hole mass 0.59 m_e."], "ground_state": {"method": "r²SCAN", "program": "dft", "energy_above_hull_meV_per_atom": 102, "magnetic_order": "none"}, "notes_on_the_results": {"notes": ["Three bands meet at the valence top, to within 5 meV.", "The gap of these bands, 1.38 eV, is well under HSE06's with spin–orbit coupling, 2.68, so a light band's mass is probably too light.", "The remaining notes are on the crystal's structure and ground state.", "The crystal lies 102 meV per atom above another structure of this formula, a measured one (COD 2300450) in space group P6_3mc."], "on_the_method": {"known_error": "These bands' gap is far from HSE06's, which our tests don't cover, and a light band's mass can then be off by a factor of two or more."}}, "run_times": {"this_property": ["r²SCAN single point with band energies, 3 runs (12 atoms, 54 k-points): from 4 s (bands at 1 k-point) to 8 s (bands at 28 k-points) on 4 vCPUs, summing to 19 s.", "r²SCAN single point with band energies, 4 runs (12 atoms, 54 k-points): from 4 s (bands at 244 k-points) to 8 s (bands at 320 k-points) on 16 vCPUs, summing to 25 s.", "BoltzTraP2, band interpolation and Boltzmann transport (12 atoms, 4 bands, 386 irreducible k-points): 18 s on 4 vCPUs (AMD EPYC).", "Together these used 9.1 vCPU-minutes."]}}